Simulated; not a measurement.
{"formula": "SrB2S4", "space_group": "P2_1/c", "property": "point defect", "of": {"defect": "S vacancy", "site": ["S", "4e", 0.3708, 0.5998, 0.8301]}, "method": {"name": "HSE06 supercell at one k-point, with the atoms held where r²SCAN left them after a search in PBEsol, and corrected for its size", "program": "VASP 6.6.1, with our DFT code for the band gap and the permittivities, and pydefect 0.10.1 for the correction", "known_error": "Seven anion vacancies' levels were 0.5 eV from measured ones on average."}, "notes": ["Only the nearest neighbours are listed, so longer bonds may be left out.", "The remaining notes are on the crystal's structure and ground state.", "The gap in r²SCAN is typically 20 to 30% too narrow, by our tests."], "caution": "Some of these results are doubtful; see the notes after them.", "values": {"host_band_gap_eV": 3.83, "stable_charges": [2, 0, -1, -2], "further_charges_may_be_stable": true, "transition_levels": [{"charges": "+2/0", "above_valence_band_eV": 1.66, "below_conduction_band_eV": 2.17}, {"charges": "0/-1", "above_valence_band_eV": 2.46, "below_conduction_band_eV": 1.37}, {"charges": "-1/-2", "above_valence_band_eV": 3.53, "below_conduction_band_eV": 0.29}]}, "structure": {"cell": {"a": 6.512, "b": 14.204, "c": 6.12, "beta": 109.98}, "sites": [["Sr", "4e", 0.1889, 0.1032, 0.3043], ["B", "4e", 0.2709, 0.7278, 0.8202], ["B", "4e", 0.4657, 0.5839, 0.5689], ["S", "4e", 0.0857, 0.7389, 0.0062], ["S", "4e", 0.2673, 0.0075, 0.8563], ["S", "4e", 0.3708, 0.5998, 0.8301], ["S", "4e", 0.4724, 0.1957, 0.0609]], "relaxed_in": "r²SCAN", "starting_structure": "a measured one from the Crystallography Open Database"}, "ground_state": {"method": "r²SCAN", "program": "our DFT code", "energy_above_hull_meV_per_atom": 0, "magnetic_order": "none"}, "notes_on_the_results": {"notes": ["Charges from +2 to −2 were calculated, in a supercell of 84 atoms whose images lie 10.3 Å apart. There, at one mean-value k-point, away from Γ, VASP relaxed 15 defect structures with PBEsol, and then, with r²SCAN, the best at each charge that the defect held. A relaxation stops, often at its first step in the second functional, once it is predicted to gain under 4 meV more in the first or 8 meV in the second, and that gain is counted. One that runs out of steps may have up to 50 meV left. The size correction (after Kumagai and Oba) uses a static permittivity of 8.4 to 10.9 by axis. Of three sites it is on the one that is lowest at a charge of +2, by 0.09 and 0.10 eV in PBEsol. Its other charges were started only there, and on another site its levels may differ. Of the four sites that S has, only three were calculated.", "VASP then ran HSE06 on five of the defect's structures and on the perfect cell, with the atoms held. Those are the states that were stable in r²SCAN or might become so, and the hybrid hasn't tested any other charge. The valence-band top is the perfect cell's highest level, moved by r²SCAN's step from its k-point to the true top, and the gap of 3.8 eV is HSE06's by our DFT code.", "As the Fermi level rises through the gap, the defect's charge seems to go from +2 to 0, then −1, then −2. (+2/0) lies 1.66 eV above the valence-band top and 2.17 eV below the conduction-band bottom. It takes more than one electron at once (negative U), and there the charge +1 lies 0.45 eV higher. (0/−1) lies 2.46 eV above the valence-band top and 1.37 eV below the conduction-band bottom. (−1/−2) lies 3.53 eV above the valence-band top and 0.29 eV below the conduction-band bottom.", "Counting from the valence-band top, the study from r²SCAN's energies, in the same gap, has (+2/0) at 1.66 eV; (0/−1) at 2.33 eV; (−1/−2) at 3.52 eV.", "At a charge of +2, its 2 nearest B (at first 1.92 Å away) move about 0.55 Å outwards. At a charge of 0, its 2 nearest B (at first 1.92 Å away) move about 0.4 Å inwards. At a charge of −1, with one unpaired electron and 63% of the atoms' spin on one B, one B atom nearby moves 1.0 Å towards the site, and then has 1 B at 1.76 Å and 2 S at 1.91 Å. At a charge of −2, one B atom nearby moves 1.0 Å towards the site, and then has 1 B at 1.72 Å and 2 S at 1.94 Å.", "That near the conduction-band bottom, and at so high a charge, (−1/−2) may not lie in the gap at all, given the error of the correction for the cell's size.", "The study in r²SCAN has these doubts, which the hybrid hasn't tested. With the Fermi level at the conduction-band bottom, B on S's site and a distant vacancy of B together cost 3.2 eV less, so there this vacancy may turn into such a pair. A separate search, for the crystal's doping limits, found this defect lower, with a formation energy at the valence-band top of 4.43 eV at a charge of −1 and 7.11 eV at −2, though perhaps on another site. So a stable charge or a level may be missing or wrong here.", "In the study in r²SCAN, the last electron at a charge of −2 is bound hardly more deeply, if at all, than one that traps itself in the perfect crystal, which gains 0.72 eV with its self-interaction avoided. So it may belong or pass to the host, and that charge may not be stable. HSE06 often makes so wide a gap too narrow, by a few tenths of an eV or, in the widest, by over 2 eV, so levels may lie further from one edge or both than is given, and one just inside the true gap may be missed."]}, "run_times": {"this_property": ["Our DFT code, r²SCAN single point (28 atoms, 20 k-points): 17 s on 4 vCPUs (AMD EPYC).", "Our DFT code, HSE06 single point with band energies (28 atoms, 12 k-points, bands at 1 k-point): 1.8 min on 16 vCPUs (AMD EPYC).", "Our DFT code, r²SCAN single point with band energies (28 atoms, 40 k-points, bands at 4 k-points): 12 s on 16 vCPUs (AMD EPYC).", "Our DFT code, r²SCAN DFPT Γ-point phonons, permittivity and Born charges with their ground state (28 atoms, 20 k-points, 80-point k-mesh for the density and further k-points of its own for the field's response): 2.5 min on 16 vCPUs (AMD EPYC).", "pydefect, finite-size charge corrections, 20 runs: 2 to 4 s each on 4 vCPUs, summing to 53 s.", "Its runs, timed or not, include those on the perfect crystal, and the semilocal search for the defect's structures."]}}